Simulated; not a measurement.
{"formula": "KPH4", "space_group": "Cmcm", "property": "electric field gradients and quadrupole couplings", "method": {"name": "r²SCAN", "program": "dft", "known_error": "In our tests on 74 crystals, 83 quadrupole couplings of various elements lay typically 10% from the measured ones, and within 25% four times in five, though small ones can be far off."}, "notes": ["The gradients are for atoms at rest. Vzz is the tensor's principal value of largest size. A coupling is the size of eQVzz/h, for the isotope's tabulated quadrupole moment Q (Stone, IAEA, INDC(NDS)-0833, 2021). A site's number counts its element's sites in the structure's order.", "Our tests had no ²H.", "The remaining notes are on the crystal's structure and ground state.", "The gap in r²SCAN is typically 20 to 30% too narrow, by our tests."], "structure": {"cell": {"a": 6.237, "b": 9.731, "c": 6.735}, "sites": [["K", "4c", 0, 0.1917, 0.25], ["P", "4c", 0, 0.8157, 0.25], ["H", "8f", 0, 0.4671, 0.5287], ["H", "8g", 0.1652, 0.917, 0.25]], "relaxed_in": "r²SCAN", "starting_structure": "a calculated one from the Alexandria database"}, "values": {"sites": {"K": {"Vzz_1e21_V_per_m2": -3.44, "asymmetry": 0.02, "Vzz_axis": "along c (towards a neighbouring P)", "isotope": "39K", "quadrupole_coupling_size_MHz": 5.02, "highest_NQR_line_MHz": 2.51}, "P": {"Vzz_1e21_V_per_m2": -13.1, "asymmetry": 0.74}, "H1": {"Vzz_1e21_V_per_m2": 3.11, "asymmetry": 0.01, "isotope": "2H", "quadrupole_coupling_size_MHz": 0.215, "highest_NQR_line_MHz": 0.162}, "H2": {"Vzz_1e21_V_per_m2": 1.79, "asymmetry": 0.22, "isotope": "2H", "quadrupole_coupling_size_MHz": 0.124, "highest_NQR_line_MHz": 0.1}}}, "ground_state": {"method": "r²SCAN", "program": "dft", "energy_above_hull_meV_per_atom": 30, "magnetic_order": "none"}, "run_times": {"this_property": ["r²SCAN single point with electric field gradients (12 atoms, 192 k-points): 8 s on 4 vCPUs (Intel Xeon)."]}}